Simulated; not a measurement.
{"material": "amorphous SiO₂/largely crystalline HfO₂ with an oxide layer of 50% Nd and 50% U, at 3.6×10¹⁴ cations/cm²", "family": "thinner and thicker dipole layers between amorphous silica and largely crystalline hafnia", "design": {"dopant": "U", "codopant": "Nd", "share": 50, "cations": 4}, "added_cations_1e14_per_cm2": {"Nd": 1.81, "U": 1.81}, "method": "Learned potentials made this structure. NEP89 quenched the two films, and PET-MAD relaxed them, and then, with every mass set to 25 u, melted the middle of the stack at 5000 K, held it at 3200 K for 4.5 ps, cooled it to 1400 K in 9 ps and then to 100 K, and relaxed it. r²SCAN in our DFT code at 500 eV (PAW, Γ point, dipole correction) then relaxed it for up to 12 steps, towards 0.12 eV/Å. Atoms tagged 0 stayed where the potentials put them, and those tagged 2 moved as one body. The undoped stacks' and crystalline oxides' values were calculated beforehand in our DFT code, with the same PAW files. A threshold shift is the vacuum step of a blank, which is the same stack with a layer of HfO₂, less this stack's. The learned potential is poor for open 4f shells, so it melted La in place of Nd, and only the DFT relaxation tells the two apart. There Nd is trivalent, with its 4f electrons held in the core, so their levels are left out of the gap. The blank's layer has as many cations as this one. What HSE06 adds to the blank is taken from a blank with eight. No cell was tested for whether bonds still join the silica to the hafnia.", "check_against_measurements": "At this dose the method failed its check. With La, Al and Y, mean shifts from the blank were 0.165 V off, where predicting no shift gives 0.166, though the three came out in the measured order. From the stack with no layer, which wasn't the check's zero, they were 0.05 V off. The measured values were interpolated or scaled from other doses, and the other elements and quantities are unchecked at this one. No measured shift was compared for Nd. No measured shift was compared for U.", "limits": "There is no silicon channel, gate metal or fixed charge, and the layer was put at the interface by hand. The potentials have no explicit long-range electrostatics. PET-MAD's energies favour large dipoles more than r²SCAN's do, so it probably exaggerates differences between layers. The slab's free faces can set its gap. The melt's height is fixed by an assumed volume for each oxide, which the added thickness mostly repeats.", "note": "This is one small glass. Its step scatters from glass to glass by 0.6 to 1.2 V, depending on the layer, so only the mean of many is a prediction. A state's shares are as our DFT code divides it among the atoms, and another division would give other shares.", "caution": "Some of these results are doubtful; see the notes after them.", "zero_of_the_shifts": "The blank only adds HfO₂ to HfO₂, which should shift nothing, yet its vacuum step lies 0.21 ± 0.05 V from that of the stack with no layer, for an unknown cause. So the zero of these shifts is unsure by about that much, and those from the blank were mostly more negative than the measured ones.", "threshold_shift_of_all_cells_V": {"mean": -0.228, "standard_error": 0.063, "cells": 125, "mean_from_the_stack_with_no_layer": -0.016}, "r2SCAN": {"vacuum_step_hafnia_less_silica_eV": 0.02, "slab_gap_eV": 0.983, "highest_filled_state_shares": {"O": 0.95, "Si": 0.0, "Hf": 0.05, "Nd": 0.0, "U": 0.0}, "lowest_empty_state_shares": {"O": 0.1, "Si": 0.0, "Hf": 0.0, "Nd": 0.0, "U": 0.9}, "threshold_shift_V": -1.019, "largest_force_left_eV_per_angstrom": 0.086, "dopants": {"Nd": {"effective_coordination_number": 4.41, "oxygen_bond_angstrom": 2.346, "share_of_its_oxygens_on_Si": 0.22, "share_of_its_oxygens_on_Hf": 0.67}, "U": {"effective_coordination_number": 4.29, "oxygen_bond_angstrom": 1.999, "share_of_its_oxygens_on_Si": 0.36, "share_of_its_oxygens_on_Hf": 0.36}}, "Si_O_Si_bridges": 45, "oxygens_on_one_Si": 6, "O_O_bonds": 0}, "structure_from_the_learned_potentials": {"cell_angstrom": [10.5, 10.5, 28.0], "elements": "O O Si O O O O Si Si O O Si O O O Si O O Si Si Si O O Si O O O Si O O Si Si O O O O O Si Si O O O Si Si O O Si O O Si O O O O O O O O O Si O Si Si O O O O Si Si O O Si O Hf O Hf O Hf Hf O O Hf Hf O O O O Hf O O O O O O O Hf O Hf O Hf O Hf O O Hf O O Hf O O O Hf O Hf O O O O O Hf O O O Hf O O O O Hf Hf O Hf Hf Hf O O O Hf O O O O O Hf O O O Nd O U Nd O O O O U O", "tags": "0111010001010011100100100000110011000100101011101110101000011010111101111122111211212222112221121111121221112222222211111211121212211212222112221111111111111", "positions_angstrom": [[2.293, 9.936, 7.024], [7.282, 8.75, 12.68], [6.932, 5.217, 13.566], [2.658, 5.356, 10.452], [10.026, 10.475, 7.229], [1.292, 2.131, 16.952], [7.614, 9.796, 5.92], [3.198, 8.731, 6.429], [0.568, 2.601, 8.497], [4.529, 2.156, 12.301], [9.346, 1.275, 5.132], [3.899, 1.53, 10.925], [1.461, 1.271, 8.504], [9.196, 4.045, 5.263], [5.906, 4.006, 13.802], [6.563, 5.962, 9.603], [9.135, 7.057, 11.774], [6.15, 9.936, 8.076], [1.002, 10.329, 7.923], [8.565, 4.136, 11.306], [3.392, 6.002, 7.305], [3.493, 7.612, 7.582], [7.75, 0.487, 9.938], [0.441, 7.893, 5.629], [5.853, 1.203, 6.114], [0.282, 7.858, 7.27], [1.754, 5.787, 7.372], [6.083, 5.442, 6.571], [10.075, 4.681, 11.111], [5.026, 0.499, 10.333], [0.398, 6.431, 8.081], [9.341, 2.633, 6.052], [7.63, 4.824, 10.138], [3.665, 2.827, 9.983], [2.081, 8.043, 5.357], [0.166, 2.857, 6.955], [4.703, 9.292, 5.947], [2.918, 4.129, 9.435], [6.062, 10.117, 6.459], [10.09, 9.16, 5.048], [3.866, 4.785, 12.554], [6.029, 2.026, 8.575], [3.937, 5.818, 11.317], [9.2, 10.286, 5.824], [1.015, 9.572, 9.406], [1.391, 3.811, 9.069], [1.166, 10.28, 10.884], [9.614, 5.577, 7.485], [10.201, 0.528, 11.151], [4.427, 3.472, 13.309], [9.697, 2.308, 9.292], [6.267, 6.156, 8.014], [7.285, 6.206, 14.763], [4.55, 5.86, 6.104], [2.468, 0.779, 11.074], [10.116, 6.56, 5.117], [7.469, 5.895, 5.798], [5.995, 3.833, 6.575], [8.076, 2.392, 7.032], [6.253, 0.568, 9.265], [4.447, 9.415, 13.664], [9.087, 5.544, 5.908], [9.017, 1.391, 10.432], [3.85, 4.76, 8.275], [1.006, 6.506, 12.459], [3.781, 7.376, 11.705], [7.091, 7.416, 10.163], [0.01, 6.254, 11.212], [6.465, 2.39, 7.057], [8.41, 2.531, 11.42], [0.333, 6.683, 9.669], [7.569, 7.503, 11.708], [9.578, 8.409, 15.579], [8.108, 5.494, 18.75], [4.585, 0.502, 20.943], [8.077, 1.764, 22.522], [0.988, 10.047, 17.218], [2.76, 9.051, 17.538], [5.815, 7.951, 14.022], [6.323, 2.915, 22.951], [2.841, 5.013, 19.204], [6.125, 3.285, 17.424], [9.823, 4.35, 21.419], [8.01, 4.135, 17.23], [4.584, 5.752, 20.937], [9.83, 0.474, 22.896], [1.074, 0.508, 20.938], [4.579, 7.012, 22.519], [2.525, 2.279, 19.166], [2.604, 0.234, 15.19], [9.833, 8.165, 22.949], [8.08, 8.48, 21.136], [4.582, 8.479, 21.13], [4.109, 6.951, 14.316], [6.271, 4.46, 19.23], [4.578, 1.764, 22.522], [4.558, 4.661, 17.296], [8.152, 0.56, 18.875], [9.064, 1.621, 15.798], [2.785, 3.355, 17.597], [4.415, 2.187, 16.914], [1.075, 1.765, 22.52], [4.519, 9.866, 16.858], [1.074, 3.232, 21.129], [1.076, 7.015, 22.516], [6.5, 9.684, 19.303], [9.505, 6.824, 18.187], [6.102, 8.751, 17.626], [6.334, 0.474, 22.893], [4.577, 3.226, 21.127], [2.826, 5.722, 22.881], [9.83, 9.602, 21.422], [8.073, 5.758, 20.938], [2.826, 4.345, 21.416], [8.074, 3.231, 21.131], [1.068, 5.755, 20.936], [1.617, 7.927, 14.877], [2.627, 9.888, 19.243], [6.726, 1.806, 18.427], [9.984, 3.081, 16.695], [9.879, 9.772, 19.305], [2.827, 8.162, 22.947], [1.151, 4.63, 17.274], [4.719, 5.913, 18.822], [9.735, 1.832, 18.584], [6.328, 5.722, 22.895], [8.139, 9.723, 17.329], [6.327, 8.164, 22.952], [0.909, 5.827, 18.781], [6.333, 9.598, 21.424], [8.085, 0.507, 20.94], [1.08, 0.935, 18.788], [10.023, 8.669, 17.502], [6.326, 4.349, 21.421], [4.236, 7.678, 18.069], [9.825, 2.916, 22.949], [2.827, 0.473, 22.889], [8.079, 7.012, 22.523], [2.826, 2.914, 22.947], [6.541, 8.769, 15.594], [9.843, 4.576, 19.335], [1.079, 8.482, 21.125], [9.824, 5.724, 22.891], [2.83, 9.598, 21.422], [3.604, 2.893, 14.525], [1.391, 7.559, 17.87], [10.046, 4.331, 15.181], [9.917, 6.316, 14.521], [1.381, 9.214, 12.082], [2.643, 8.021, 13.329], [8.358, 10.314, 14.913], [6.623, 6.863, 18.275], [6.476, 6.415, 12.46], [5.197, 5.573, 10.355], [8.236, 4.619, 12.83], [4.315, 0.812, 15.156], [6.139, 1.184, 15.027]]}, "structure_after_r2SCAN": {"cell_angstrom": [10.5, 10.5, 28.0], "elements": "O O Si O O O O Si Si O O Si O O O Si O O Si Si Si O O Si O O O Si O O Si Si O O O O O Si Si O O O Si Si O O Si O O Si O O O O O O O O O Si O Si Si O O O O Si Si O O Si O Hf O Hf O Hf Hf O O Hf Hf O O O O Hf O O O O O O O Hf O Hf O Hf O Hf O O Hf O O Hf O O O Hf O Hf O O O O O Hf O O O Hf O O O O Hf Hf O Hf Hf Hf O O O Hf O O O O O Hf O O O Nd O U Nd O O O O U O", "tags": "0111010001010011100100100000110011000100101011101110101000011010111101111122111211212222112221121111121221112222222211111211121212211212222112221111111111111", "positions_angstrom": [[2.293, 9.936, 7.024], [7.144, 8.698, 12.825], [6.853, 5.177, 13.585], [2.624, 5.338, 10.462], [10.026, 10.475, 7.229], [0.865, 2.199, 17.093], [7.614, 9.796, 5.92], [3.198, 8.731, 6.429], [0.568, 2.601, 8.497], [4.588, 2.146, 12.202], [9.346, 1.275, 5.132], [3.89, 1.512, 10.878], [1.461, 1.271, 8.504], [9.196, 4.045, 5.263], [5.866, 3.934, 13.82], [6.512, 6.0, 9.621], [9.031, 7.073, 11.818], [6.15, 9.936, 8.076], [1.002, 10.329, 7.923], [8.502, 4.158, 11.315], [3.392, 6.002, 7.305], [3.493, 7.612, 7.582], [7.738, 0.497, 9.938], [0.441, 7.893, 5.629], [5.853, 1.203, 6.114], [0.282, 7.858, 7.27], [1.754, 5.787, 7.372], [6.083, 5.442, 6.571], [10.005, 4.708, 11.097], [4.992, 0.46, 10.282], [0.398, 6.431, 8.081], [9.341, 2.633, 6.052], [7.559, 4.843, 10.152], [3.635, 2.801, 9.93], [2.081, 8.043, 5.357], [0.166, 2.857, 6.955], [4.703, 9.292, 5.947], [2.906, 4.129, 9.433], [6.062, 10.117, 6.459], [10.09, 9.16, 5.048], [3.88, 4.742, 12.531], [6.029, 2.026, 8.575], [3.892, 5.814, 11.336], [9.2, 10.286, 5.824], [1.018, 9.567, 9.396], [1.378, 3.824, 9.05], [1.15, 10.29, 10.874], [9.614, 5.577, 7.485], [10.198, 0.554, 11.106], [4.412, 3.4, 13.255], [9.684, 2.321, 9.272], [6.267, 6.156, 8.014], [7.127, 6.216, 14.768], [4.55, 5.86, 6.104], [2.459, 0.77, 11.066], [10.116, 6.56, 5.117], [7.469, 5.895, 5.798], [5.995, 3.833, 6.575], [8.076, 2.392, 7.032], [6.246, 0.565, 9.262], [4.212, 9.335, 13.744], [9.087, 5.544, 5.908], [9.003, 1.415, 10.42], [3.85, 4.76, 8.275], [0.895, 6.521, 12.48], [3.686, 7.353, 11.772], [7.01, 7.451, 10.22], [-0.086, 6.281, 11.22], [6.465, 2.39, 7.057], [8.377, 2.552, 11.397], [0.28, 6.7, 9.673], [7.444, 7.498, 11.788], [9.259, 8.43, 15.717], [7.685, 5.551, 18.924], [4.144, 0.584, 21.112], [7.636, 1.845, 22.691], [0.589, 10.102, 17.364], [2.343, 9.1, 17.733], [5.639, 7.87, 14.137], [5.882, 2.996, 23.12], [2.407, 5.058, 19.383], [5.705, 3.348, 17.608], [9.382, 4.431, 21.588], [7.568, 4.179, 17.393], [4.143, 5.833, 21.106], [9.389, 0.555, 23.065], [0.632, 0.589, 21.107], [4.138, 7.093, 22.688], [2.098, 2.308, 19.321], [2.264, 0.236, 15.226], [9.391, 8.246, 23.118], [7.639, 8.561, 21.305], [4.141, 8.56, 21.299], [3.896, 6.895, 14.387], [5.839, 4.515, 19.395], [4.137, 1.846, 22.691], [4.12, 4.71, 17.469], [7.72, 0.62, 19.045], [8.729, 1.728, 15.817], [2.342, 3.403, 17.778], [3.98, 2.252, 16.962], [0.633, 1.846, 22.69], [4.107, 9.901, 16.993], [0.633, 3.313, 21.298], [0.635, 7.096, 22.685], [6.093, 9.719, 19.447], [9.077, 6.902, 18.4], [5.681, 8.768, 17.802], [5.892, 0.555, 23.062], [4.136, 3.307, 21.296], [2.385, 5.804, 23.05], [9.389, 9.683, 21.591], [7.632, 5.839, 21.108], [2.384, 4.426, 21.586], [7.633, 3.312, 21.3], [0.627, 5.836, 21.105], [1.361, 7.8, 14.868], [2.19, 9.942, 19.415], [6.279, 1.842, 18.573], [9.553, 3.176, 16.797], [9.451, 9.844, 19.45], [2.386, 8.243, 23.116], [0.732, 4.682, 17.469], [4.277, 5.958, 18.998], [9.279, 1.892, 18.692], [5.886, 5.804, 23.064], [7.736, 9.794, 17.455], [5.886, 8.245, 23.121], [0.471, 5.881, 18.958], [5.892, 9.679, 21.594], [7.644, 0.588, 21.109], [0.624, 0.997, 18.935], [9.624, 8.712, 17.671], [5.884, 4.43, 21.59], [3.817, 7.74, 18.262], [9.384, 2.997, 23.118], [2.386, 0.554, 23.058], [7.638, 7.093, 22.692], [2.385, 2.995, 23.116], [6.167, 8.688, 15.761], [9.406, 4.636, 19.498], [0.638, 8.563, 21.294], [9.382, 5.805, 23.06], [2.389, 9.679, 21.591], [3.493, 2.787, 14.384], [0.967, 7.607, 18.004], [9.642, 4.536, 15.382], [9.718, 6.478, 14.538], [1.32, 9.221, 12.074], [2.493, 8.001, 13.38], [7.959, 10.32, 15.163], [6.185, 6.901, 18.43], [6.368, 6.358, 12.469], [5.124, 5.632, 10.323], [8.179, 4.638, 12.842], [3.98, 0.808, 15.303], [5.833, 1.099, 15.216]]}, "notes_on_the_results": {"known_limit": "Where our DFT code holds a lanthanide's 4f shell in the core, it uses pslibrary's PAW files with an added f projector. That projector was set by agreement with VASP, so a repeat in VASP isn't wholly independent. "}, "run_times": ["melt and quench of 2 cells with the learned potential PET-MAD, 64 runs (157 atoms): 1,991 to 5,179 s each on 4 vCPUs (AMD EPYC, Intel Xeon).", "r²SCAN relaxation in our DFT code, 126 runs (157 atoms): 367 to 2,082 s each on 16 vCPUs (AMD EPYC, Intel Xeon).", "HSE06 single point in our DFT code, 4 runs (157 atoms): 545 to 947 s each on 16 vCPUs (AMD EPYC)."]}